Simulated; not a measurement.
{"series": "adsorption of a growth species, as the face changes (reaction: P₂(g) → P₂*; crystal: Si; cover: none)", "what_changes": "the face", "about": "These values are gathered from the members' own records, and the series may have further members that aren't given here. A pair of members is compared in the methods that have both. The methods disagree on it if two put it in opposite orders, each by more than any stated margin, and it's otherwise too close to tell if one is within that margin. Signs are counted likewise. A percentage is null where the mean size is within the margin. Agreement between methods doesn't show that they're right.", "quantities": [{"quantity": "the adsorption energy, in eV", "methods_and_checks": ["Plane-wave PAW DFT on slabs in the DFT code, with no zero-point terms. A learned potential proposed the structures, r²SCAN+rVV10 converged them, and any other method is a single point on those. This sort of step hasn't been checked against measurements. Where 17 of our saddles' energies from the gas were set against experiments, mostly for small molecules on silicon and metals, r²SCAN+rVV10 was off by 0.38 eV on average (70% of their mean size), and too low in 16. On the same structures the error was 0.30 eV (55%) in rev-vdW-DF2, 0.28 eV (51%) in RPBE. RPBE has no dispersion term, so can put a state that dispersion binds, as it does a large adsorbed molecule, far too high. The methods' agreement is therefore also counted without it."], "members": [{"member": "(001)-2×1", "r²SCAN+rVV10": -3.84, "HSE06-D3(BJ)": -3.89, "rev-vdW-DF2": -3.37, "RPBE": -2.85}, {"member": "(111)-2×2 with adatoms", "note": "Its own record lists a doubt. It opens a bond of the surface's as it binds.", "r²SCAN+rVV10": -3.14, "HSE06-D3(BJ)": -3.57, "rev-vdW-DF2": -2.86, "RPBE": -2.28}], "agreement": {"margin": 0.03, "all methods but RPBE": {"on_each_member's_sign": {"agree": 2, "disagree": 0}, "on_each_pair's_order": {"agree": 1, "disagree": 0}}, "all methods": {"on_each_member's_sign": {"agree": 2, "disagree": 0}, "on_each_pair's_order": {"agree": 1, "disagree": 0}}, "HSE06-D3(BJ) against r²SCAN+rVV10": {"on_each_member's_sign": {"agree": 2, "disagree": 0}, "on_each_pair's_order": {"agree": 1, "disagree": 0}, "mean_difference": -0.24, "mean_absolute_difference_as_percent_of_the_mean_size": 6.9, "mean_absolute_difference_in_changes_between_members_as_percent_of_their_mean_size": 54.3}, "rev-vdW-DF2 against r²SCAN+rVV10": {"on_each_member's_sign": {"agree": 2, "disagree": 0}, "on_each_pair's_order": {"agree": 1, "disagree": 0}, "mean_difference": 0.375, "mean_absolute_difference_as_percent_of_the_mean_size": 10.7, "mean_absolute_difference_in_changes_between_members_as_percent_of_their_mean_size": 27.1}, "RPBE against r²SCAN+rVV10": {"on_each_member's_sign": {"agree": 2, "disagree": 0}, "on_each_pair's_order": {"agree": 1, "disagree": 0}, "mean_difference": 0.925, "mean_absolute_difference_as_percent_of_the_mean_size": 26.5, "mean_absolute_difference_in_changes_between_members_as_percent_of_their_mean_size": 18.6}}}]}